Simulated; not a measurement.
{"formula": "YbTe", "space_group": "Fm-3m", "property": "the elastic constants, and the bulk, shear and Young's moduli", "method": {"name": "small strains, starting from the crystal as relaxed in OFR2", "program": "VASP 6.6.1", "run_in": "OFR2", "as_run": ["VASP strained the relaxed crystal, in OFR2."], "in_general": "The cell is strained slightly along each independent direction, its atoms are relaxed, and the elastic constants are read from the stresses, in the ground state's own method and magnetic order. The moduli are Hill's means for a dense polycrystal at 0 K. They say how a perfect crystal gives at first, and nothing of when it yields or breaks. Our DFT code, VASP or ABINIT gives the forces and stresses, and our own scripts fit the constants to them. Outside our DFT code they also relax the atoms, and they correct VASP's stress for its cutoff."}, "notes": ["VASP strained the relaxed crystal, in OFR2."], "structure": {"cell": {"a": 6.176}, "sites": [["Yb", "4a", 0, 0, 0], ["Te", "4b", 0.5, 0.5, 0.5]], "relaxed_in": "OFR2", "starting_structure": "a measured one from the Crystallography Open Database"}, "values": {"bulk_modulus_in_GPa": 41, "shear_modulus_in_GPa": 33, "Young's_modulus_in_GPa": 77}, "notes_on_the_results": {"notes": ["Elastic constants in GPa (atoms relaxed under strains of about 2%): C₁₁ = 118, C₁₂ = 2.2, C₄₄ = 21.8.", "A polycrystal, by Hill's mean: bulk modulus 40.7 GPa, shear modulus 32.6 GPa, Young's modulus 77.2 GPa, Poisson's ratio 0.18."]}, "run_times": {"this_calculation": ["The learned potential PET-OMat, finite-difference Hessian to precondition DFT's relaxation, 2 runs (2 atoms): 1 s each on 4 vCPUs (Intel Xeon).", "VASP, OFR2 relaxation in a fixed cell for the elastic constants, 2 runs (2 atoms, 19×19×19 k-mesh, 1 step): 2.8 to 4.1 min each on 32 vCPUs (Intel Xeon).", "Together these used 3.7 vCPU-hours."]}}